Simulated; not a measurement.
{"material": "amorphous SiO₂/largely crystalline HfO₂ with an oxide layer of 50% Al and 50% Na", "family": "dipole layers between amorphous silica and largely crystalline hafnia", "design": {"dopant": "Na", "codopant": "Al", "share": 50}, "added_cations_1e14_per_cm2": {"Al": 3.63, "Na": 3.63}, "method": "Learned potentials made this structure. NEP89 quenched the two films, and PET-MAD relaxed them, and then, with every mass set to 25 u, melted the middle of the stack at 5000 K, held it at 3200 K for 4.5 ps, cooled it to 1400 K in 9 ps and then to 100 K, and relaxed it. r²SCAN at 500 eV (PAW, Γ point, dipole correction) then relaxed it for up to 12 steps, towards 0.12 eV/Å. Atoms tagged 0 stayed where the potentials put them, and those tagged 2 moved as one body. The undoped stacks' and crystalline oxides' values were calculated beforehand in the DFT code, with the same PAW files. A threshold shift is the vacuum step of a blank, which is the same stack with a layer of HfO₂, less this stack's.", "check_against_measurements": "This method missed its check: for six elements, differences between mean shifts were 0.32 V off, where 0.25 was allowed and predicting no change gives 0.44. That supports a large change's direction, and not its size. The other quantities are unchecked. Measured with Al alone, in other stacks: +40 mV for each 10¹⁴/cm² (Suarez-Segovia et al., IEEE Electron Device Letters), and +0.12 V for 0.56 nm of its oxide (Zheng et al., IEEE Transactions on Electron Devices, 2022). No measured shift was compared for Na.", "limits": "There is no silicon channel, gate metal or fixed charge, and the layer was put at the interface by hand. The potentials have no explicit long-range electrostatics. PET-MAD's energies favour large dipoles more than r²SCAN's do, so it probably exaggerates differences between layers. The slab's free faces can set its gap. The melt's height is fixed by an assumed volume for each oxide, which the added thickness mostly repeats.", "note": "This is one small glass. Its step scatters from glass to glass by 0.6 to 1.2 V, depending on the layer, so only the mean of many is a prediction. A state's shares are as the DFT code divides it among the atoms, and another division would give other shares.", "zero_of_the_shifts": "The blank only adds HfO₂ to HfO₂, which should shift nothing, yet its vacuum step lies 0.26 ± 0.05 V from that of the stack with no layer, for an unknown cause. So the zero of these shifts is unsure by about that much, and those from the blank were mostly more negative than the measured ones.", "threshold_shift_of_all_cells_V": {"mean": -0.811, "standard_error": 0.077, "cells": 125, "mean_from_the_stack_with_no_layer": -0.545}, "r2SCAN": {"vacuum_step_hafnia_less_silica_eV": -1.091, "slab_gap_eV": 4.146, "highest_filled_state_shares": {"O": 0.94, "Si": 0.05, "Hf": 0.0, "Al": 0.0, "Na": 0.01}, "lowest_empty_state_shares": {"O": 0.41, "Si": 0.0, "Hf": 0.58, "Al": 0.0, "Na": 0.0}, "threshold_shift_V": -0.766, "largest_force_left_eV_per_angstrom": 0.109, "dopants": {"Al": {"effective_coordination_number": 3.91, "oxygen_bond_angstrom": 1.768, "share_of_its_oxygens_on_Si": 0.4, "share_of_its_oxygens_on_Hf": 0.67}, "Na": {"effective_coordination_number": 4.59, "oxygen_bond_angstrom": 2.395, "share_of_its_oxygens_on_Si": 0.58, "share_of_its_oxygens_on_Hf": 0.53}}, "Si_O_Si_bridges": 43, "oxygens_on_one_Si": 10, "O_O_bonds": 0}, "structure_from_the_learned_potentials": {"cell_angstrom": [10.5, 10.5, 29.0], "elements": "O O Si O Si O O O O O Si Si O O O O O O O Si O O Si O O O O O Si O O O O Si O Si O Si O O Si O O O Si O O O Si O Si Si Si Si Si O O O O O O O O O Si Si Si Si O Si O Si Hf O O O Hf Hf O O O O O O Hf Hf O O O O O O O O O O O O O O O Hf Hf O O Hf Hf O O Hf Hf O O O Hf O O Hf Hf Hf O Hf O O O O O Hf O O Hf Hf O Hf O O O O Hf Hf O O Hf Hf Al O O Al O Na O O O Na Na Na Al O O Al", "tags": "0001001101111000001110110011010100000101011001001011111111001111100000001122122121212221211112212222221121111222212211221121211222112111121211121111111111111111", "positions_angstrom": [[3.497, 2.172, 6.563], [4.709, 10.22, 8.89], [0.591, 2.062, 8.925], [7.433, 2.554, 9.481], [2.102, 1.363, 6.573], [1.678, 7.81, 5.465], [0.664, 1.977, 10.524], [3.161, 3.49, 11.62], [9.574, 1.588, 8.581], [8.483, 0.526, 10.863], [7.022, 4.006, 9.983], [9.565, 5.154, 11.617], [5.722, 3.806, 10.931], [1.025, 2.388, 5.908], [9.637, 4.157, 6.656], [4.038, 8.484, 6.117], [7.383, 0.137, 8.532], [5.687, 0.768, 6.723], [4.84, 7.517, 11.287], [4.339, 4.514, 11.334], [10.288, 6.103, 10.52], [10.448, 8.305, 9.198], [4.596, 1.006, 9.852], [8.228, 4.532, 10.904], [1.365, 6.654, 7.846], [8.922, 6.267, 8.276], [8.216, 7.714, 10.453], [2.38, 7.814, 10.126], [2.509, 8.99, 6.223], [9.226, 6.0, 12.912], [2.26, 10.498, 5.698], [3.257, 1.073, 10.752], [4.19, 7.248, 8.494], [8.236, 1.189, 9.4], [9.948, 6.637, 5.93], [6.011, 10.142, 7.864], [7.526, 5.428, 6.236], [3.823, 7.066, 10.051], [5.747, 3.474, 6.638], [4.078, 5.047, 15.884], [4.978, 2.168, 7.177], [9.671, 1.707, 12.826], [0.114, 3.989, 12.052], [4.911, 2.234, 8.82], [9.001, 5.64, 6.785], [4.553, 0.157, 15.868], [5.216, 6.1, 6.598], [1.629, 1.094, 8.121], [0.391, 2.419, 12.059], [0.963, 3.523, 8.285], [5.65, 0.763, 12.615], [9.351, 7.122, 9.58], [8.356, 1.074, 16.836], [3.118, 1.975, 12.114], [8.495, 0.68, 12.489], [3.725, 5.47, 10.208], [4.685, 5.292, 12.701], [1.702, 1.84, 12.851], [6.573, 4.87, 8.691], [2.074, 9.091, 7.776], [5.747, 0.756, 10.979], [4.409, 1.707, 13.068], [6.687, 6.965, 13.305], [8.188, 5.916, 19.984], [5.182, 6.83, 12.798], [6.244, 4.941, 7.084], [4.938, 7.596, 7.126], [1.471, 7.997, 8.771], [6.199, 8.6, 7.398], [1.042, 6.544, 6.247], [1.518, 5.007, 5.963], [0.704, 3.779, 6.682], [9.65, 2.017, 19.621], [3.065, 4.042, 18.666], [6.284, 6.585, 21.72], [9.784, 4.062, 21.53], [3.68, 7.838, 18.329], [8.034, 5.469, 22.012], [8.03, 9.349, 23.466], [8.427, 3.305, 18.898], [6.284, 4.06, 21.528], [8.066, 0.478, 19.953], [2.784, 6.584, 21.721], [0.031, 4.018, 16.921], [4.533, 5.47, 22.012], [1.032, 0.222, 21.998], [8.037, 6.91, 23.532], [4.21, 7.741, 16.423], [9.783, 1.341, 21.712], [0.392, 8.623, 18.542], [2.176, 6.629, 17.66], [8.842, 0.196, 15.608], [7.019, 0.411, 17.599], [4.531, 9.35, 23.47], [4.534, 6.909, 23.535], [9.732, 1.0, 17.836], [6.281, 9.313, 21.516], [4.532, 4.096, 23.481], [9.784, 6.587, 21.71], [4.531, 1.654, 23.526], [9.784, 9.316, 21.514], [6.284, 8.059, 23.102], [0.453, 7.555, 16.333], [3.054, 9.667, 18.272], [2.784, 9.31, 21.515], [8.595, 4.382, 17.091], [9.817, 7.268, 19.555], [2.551, 1.536, 17.784], [1.014, 9.423, 16.136], [1.032, 5.47, 22.011], [9.784, 8.057, 23.097], [1.034, 4.096, 23.483], [1.033, 1.653, 23.528], [7.928, 5.132, 15.347], [2.784, 8.059, 23.103], [2.783, 1.336, 21.71], [8.08, 8.283, 19.016], [5.134, 9.028, 15.026], [9.784, 2.803, 23.11], [6.283, 2.802, 23.108], [5.626, 8.717, 18.766], [1.148, 10.365, 17.862], [8.032, 4.096, 23.484], [9.857, 6.296, 17.743], [2.782, 4.06, 21.527], [5.226, 2.711, 17.547], [5.468, 9.776, 13.137], [4.532, 0.22, 21.996], [1.029, 6.908, 23.532], [6.283, 1.337, 21.714], [1.19, 4.874, 18.26], [4.476, 0.849, 17.702], [8.033, 1.654, 23.53], [4.733, 4.592, 17.632], [1.058, 0.726, 19.875], [0.783, 3.212, 19.463], [0.821, 5.902, 19.943], [1.032, 9.348, 23.468], [2.585, 2.27, 19.698], [8.033, 0.223, 21.997], [4.406, 1.165, 19.776], [4.624, 6.218, 19.341], [6.598, 6.826, 19.255], [2.783, 2.802, 23.106], [3.344, 6.532, 15.341], [1.65, 6.705, 15.079], [6.929, 8.726, 15.477], [7.157, 9.773, 18.962], [9.298, 7.695, 15.012], [6.773, 3.266, 14.579], [8.023, 2.571, 16.346], [8.613, 9.702, 13.103], [4.169, 7.426, 13.941], [9.956, 8.082, 12.14], [6.448, 2.484, 19.704], [6.698, 8.947, 11.112], [8.173, 6.415, 14.226], [6.636, 5.442, 17.82], [7.097, 1.391, 13.046], [8.446, 9.248, 14.826]]}, "structure_after_r2SCAN": {"cell_angstrom": [10.5, 10.5, 29.0], "elements": "O O Si O Si O O O O O Si Si O O O O O O O Si O O Si O O O O O Si O O O O Si O Si O Si O O Si O O O Si O O O Si O Si Si Si Si Si O O O O O O O O O Si Si Si Si O Si O Si Hf O O O Hf Hf O O O O O O Hf Hf O O O O O O O O O O O O O O O Hf Hf O O Hf Hf O O Hf Hf O O O Hf O O Hf Hf Hf O Hf O O O O O Hf O O Hf Hf O Hf O O O O Hf Hf O O Hf Hf Al O O Al O Na O O O Na Na Na Al O O Al", "tags": "0001001101111000001110110011010100000101011001001011111111001111100000001122122121212221211112212222221121111222212211221121211222112111121211121111111111111111", "positions_angstrom": [[3.497, 2.172, 6.563], [4.709, 10.22, 8.89], [0.591, 2.062, 8.925], [7.438, 2.564, 9.522], [2.102, 1.363, 6.573], [1.678, 7.81, 5.465], [0.639, 2.067, 10.532], [3.116, 3.67, 11.664], [9.574, 1.588, 8.581], [8.49, 0.562, 10.869], [6.989, 4.013, 10.001], [9.477, 5.228, 11.664], [5.675, 3.841, 10.946], [1.025, 2.388, 5.908], [9.637, 4.157, 6.656], [4.038, 8.484, 6.117], [7.383, 0.137, 8.532], [5.687, 0.768, 6.723], [4.763, 7.703, 11.281], [4.346, 4.636, 11.378], [10.228, 6.144, 10.562], [10.448, 8.305, 9.198], [4.579, 1.018, 9.848], [8.156, 4.584, 10.945], [1.365, 6.654, 7.846], [8.922, 6.267, 8.276], [8.183, 7.776, 10.414], [2.362, 7.865, 10.126], [2.509, 8.99, 6.223], [9.081, 6.106, 12.929], [2.26, 10.498, 5.698], [3.246, 1.209, 10.746], [4.19, 7.248, 8.494], [8.236, 1.189, 9.4], [9.948, 6.637, 5.93], [6.011, 10.142, 7.864], [7.526, 5.428, 6.236], [3.815, 7.162, 10.049], [5.747, 3.474, 6.638], [3.537, 5.407, 15.792], [4.978, 2.168, 7.177], [9.678, 1.725, 12.839], [0.015, 4.058, 12.122], [4.911, 2.234, 8.82], [9.001, 5.64, 6.785], [4.142, 0.458, 15.829], [5.216, 6.1, 6.598], [1.629, 1.094, 8.121], [0.36, 2.499, 12.075], [0.963, 3.523, 8.285], [5.617, 0.934, 12.598], [9.33, 7.15, 9.578], [7.817, 1.485, 16.73], [3.095, 2.136, 12.095], [8.425, 0.813, 12.481], [3.754, 5.576, 10.24], [4.746, 5.465, 12.71], [1.695, 1.959, 12.846], [6.573, 4.87, 8.691], [2.074, 9.091, 7.776], [5.715, 0.768, 10.977], [4.413, 1.929, 13.026], [6.572, 7.337, 13.223], [7.63, 6.414, 19.888], [5.064, 7.061, 12.8], [6.244, 4.941, 7.084], [4.938, 7.596, 7.126], [1.471, 7.997, 8.771], [6.199, 8.6, 7.398], [1.042, 6.544, 6.247], [1.518, 5.007, 5.963], [0.704, 3.779, 6.682], [9.102, 2.471, 19.521], [2.518, 4.508, 18.572], [5.715, 7.162, 21.637], [9.215, 4.639, 21.447], [3.144, 8.285, 18.255], [7.465, 6.046, 21.929], [7.46, 9.925, 23.383], [7.885, 3.765, 18.811], [5.715, 4.637, 21.445], [7.489, 1.008, 19.865], [2.214, 7.161, 21.638], [-0.484, 4.489, 16.848], [3.964, 6.047, 21.929], [0.463, 0.799, 21.915], [7.468, 7.486, 23.449], [3.735, 8.092, 16.374], [9.214, 1.918, 21.629], [-0.108, 9.092, 18.487], [1.627, 7.091, 17.571], [8.277, 0.572, 15.508], [6.487, 0.859, 17.518], [3.962, 9.926, 23.386], [3.964, 7.486, 23.452], [9.186, 1.437, 17.738], [5.712, 9.89, 21.433], [3.962, 4.672, 23.398], [9.214, 7.164, 21.627], [3.962, 2.231, 23.443], [9.215, 9.892, 21.431], [5.715, 8.636, 23.019], [0.069, 7.975, 16.285], [2.508, 10.11, 18.133], [2.214, 9.887, 21.432], [8.074, 4.815, 17.014], [9.268, 7.756, 19.464], [2.008, 1.992, 17.681], [0.422, 9.883, 16.049], [0.463, 6.047, 21.928], [9.215, 8.634, 23.014], [0.465, 4.673, 23.4], [0.464, 2.23, 23.446], [7.48, 5.464, 15.231], [2.214, 8.636, 23.02], [2.213, 1.913, 21.627], [7.532, 8.795, 18.984], [4.827, 9.325, 15.072], [9.214, 3.38, 23.027], [5.714, 3.379, 23.025], [5.061, 9.204, 18.677], [0.597, 10.824, 17.769], [7.463, 4.672, 23.401], [9.328, 6.767, 17.666], [2.212, 4.637, 21.444], [4.676, 3.146, 17.488], [5.376, 10.0, 13.227], [3.962, 0.797, 21.913], [0.459, 7.485, 23.449], [5.714, 1.914, 21.631], [0.642, 5.335, 18.219], [3.923, 1.274, 17.609], [7.464, 2.23, 23.447], [4.205, 5.019, 17.538], [0.499, 1.22, 19.775], [0.234, 3.698, 19.416], [0.278, 6.419, 19.866], [0.463, 9.925, 23.385], [2.033, 2.742, 19.59], [7.464, 0.8, 21.914], [3.844, 1.611, 19.681], [4.091, 6.672, 19.246], [6.063, 7.301, 19.122], [2.214, 3.379, 23.023], [2.942, 6.922, 15.216], [1.285, 7.272, 14.932], [6.58, 8.985, 15.633], [6.585, 10.266, 18.915], [8.94, 7.976, 14.96], [6.48, 3.622, 14.329], [7.517, 2.989, 16.252], [8.38, 9.843, 13.116], [3.993, 7.648, 13.891], [9.849, 8.216, 12.216], [5.887, 2.989, 19.601], [6.753, 8.988, 11.314], [7.966, 6.671, 14.134], [6.102, 5.892, 17.701], [7.056, 1.619, 12.949], [8.045, 9.516, 14.849]]}, "run_times": ["melt and quench of 2 cells with the learned potential PET-MAD, 64 runs (160 atoms): 2,497 to 6,176 s each on 4 vCPUs (AMD EPYC, Intel Xeon).", "r²SCAN relaxation, 125 runs (160 atoms): 102 to 936 s each on 16 vCPUs (AMD EPYC, Intel Xeon).", "HSE06 single point, 4 runs (160 atoms): 386 to 855 s each on 16 vCPUs (AMD EPYC, Intel Xeon)."]}